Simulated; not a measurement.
{"title": "The residual resistivity of Al3Y (D019) with vacancies on sites of Y, 6.2 for each 100 of all its sites, which is 25% of its Y sites", "composition, at.%": {"Y": 20.0, "Al": 80.0}, "the perfect crystal": "Al3Y (D019), P6_3/mmc (194)", "series": ["The residual resistivity of Al3Y (D019) with vacancies on sites of Y", "The residual resistivity of Al3Y (D019) with defects, about 6 for each 100 of all the crystal's sites", "The residual resistivity of aluminides with vacancies on sites of the other element, about 6 for each 100 of all the crystal's sites"], "method": "The Kubo–Greenwood formula, summed by our own script on the levels and velocities of plane-wave PAW DFT in VASP 6.6.1, in r²SCAN, PBEsol and LDA, all on structures that PBEsol relaxed at 400 eV on 2×2×2 k-points. Each method has one self-consistent run on each cell, on 8 other inequivalent k-points, at 400 eV, with a Gaussian smearing of 0.1 eV and the PBE PAW datasets Al and Y_sv. The runs have no spin, and no moments were tried. A periodic cell conducts perfectly by itself, so each one's conductivity, as a mean over directions, was summed with an added scattering rate η of 0.1 to 0.5 eV (a Lorentzian's half width), and fitted to 1/(ρ + aη) + cη. The result is the cells' mean ρ, and the extrapolation is our own. The atoms are at rest, so it leaves out phonons, as well as grain boundaries, surfaces, spin–orbit coupling and localisation beyond the cell.", "structures found by": "Three supercells of different shapes each had 48 Y and 144 Al sites. In each, 12 random Y atoms were taken out. Each cell was shaken and relaxed on the learned potential PET-MAD, and PBEsol then relaxed its atoms and its cell. The disorder is frozen in, and wasn't annealed. We didn't calculate whether the crystal would hold so much, or would hold it in this form, so a real film may instead have other defects, clusters or a second phase.", "our tests": "We compared about 680 of our results with about 3 defects for each 100 sites, in PBEsol, with the dilute limit by another method and program, which they needn't match exactly. In hosts with ample carriers, about 530 defects with no spin gave a median of 0.99 times that limit, with four fifths between 0.78 and 1.22 times, and all between 0.3 and 2.5. Another 70 weak scatterers, whose limit is under 5 µΩ·cm, gave 0.8 to 2.3 times, and 34 that were run with spin 0.2 to 1.9. In semimetals and other hosts with few carriers, 46 gave 0.1 to 3.3 times. That leaves out the cases that we call unresolved and ten whose guests lay in another place, and no larger amount was compared. The functionals share these errors, so their spread is no bound on them.", "lab check": "This method narrowly passed its lab check on crystals. r²SCAN (or PBEsol, for three with moments) was off by a factor of 1.32 on average, where our limit for passing is 1.35, against the measured residual resistivities of 21 crystals with 2 to 26% of vacancies or solutes. It gave 0.6 to 1.3 times the measured value, but 3.5 times for one nitride whose perfect crystal is unstable. It put in the right order all ten pairs that differ only in amount, and whose measured values differ by over 20%. None had interstitials or exchanged atoms, and none was of NiAl, TiN, Ru, Mo, Rh or Ir.", "doubts": ["Some of these results are doubtful; see the notes after them."], "results": {"r²SCAN": {"the residual resistivity, in µΩ·cm": 75.8, "the same from each cell alone, µΩ·cm": [66.0, 79.5, 81.8], "the same from η of 0.2 to 0.6 eV, µΩ·cm": 83.3, "the same for the perfect crystal, which should give zero, µΩ·cm": 3.1, "states at the Fermi level, per eV and atom": 0.33, "the perfect crystal's states there": 0.37}, "PBEsol": {"the residual resistivity, in µΩ·cm": 77.0, "the same from each cell alone, µΩ·cm": [68.0, 81.5, 81.5], "the same from η of 0.2 to 0.6 eV, µΩ·cm": 84.4, "the same for the perfect crystal, which should give zero, µΩ·cm": 3.7, "states at the Fermi level, per eV and atom": 0.36, "the perfect crystal's states there": 0.41}, "LDA": {"the residual resistivity, in µΩ·cm": 77.3, "the same from each cell alone, µΩ·cm": [68.8, 82.0, 81.1], "the same from η of 0.2 to 0.6 eV, µΩ·cm": 84.7, "the same for the perfect crystal, which should give zero, µΩ·cm": 3.7, "states at the Fermi level, per eV and atom": 0.36, "the perfect crystal's states there": 0.41}}, "the methods' range, as % of their mean": 2, "the resistivity over the number of defects for each 100 of all the sites, µΩ·cm": {"r²SCAN": 12, "PBEsol": 12, "LDA": 12}, "each element's rough share of the states at the Fermi level within the atoms' spheres, in r²SCAN, %": {"Y": 53, "Al": 47}, "the relaxed cells, in PBEsol": {"density, g/cm³": 3.36, "the perfect crystal's density, g/cm³": 3.68, "swelling over the perfect crystal with as many sites, % by volume (unsure by 0.5 points or more)": -5.0, "the largest principal strain of any cell against the perfect crystal, at equal volumes, % (unsure by up to 2 points)": 3.6, "rms move of the atoms from their sites, Å": 0.22, "shortest and typical distance from an atom of the first element to the nearest of the second, Å": {"Y–Y": [3.91, 4.03], "Y–Al": [2.89, 2.96], "Al–Al": [2.66, 2.73]}}, "the first cell": {"vectors, Å": [[6.045, 10.413, 9.285], [6.013, -10.413, 9.308], [12.048, 0.027, -9.29]], "atoms, Å": [["Al", 15.05, -3.59, -1.17], ["Al", 16.71, -0.62, -1.16], ["Al", 13.37, -0.68, -1.2], ["Al", 6.04, -1.38, 5.82], ["Al", 4.36, -4.45, 5.84], ["Al", 7.83, -4.35, 5.87], ["Al", 11.94, 1.53, -5.85], ["Al", 19.72, -5.81, 3.46], ["Al", 16.55, -5.88, 3.45], ["Al", 9.12, -6.64, 10.48], ["Al", 1.24, 0.68, 1.15], ["Al", 4.64, 0.7, 1.16], ["Al", 9.05, -3.62, 3.54], ["Al", 10.81, -0.58, 3.51], ["Al", 7.39, -0.71, 3.5], ["Al", 12.08, -1.36, 1.14], ["Al", 10.26, -4.5, 1.16], ["Al", 13.75, -4.36, 1.14], ["Al", 9.26, -3.48, 8.16], ["Al", 10.88, -0.84, 8.17], ["Al", 7.36, -0.68, 8.13], ["Al", 12.14, -1.6, 5.89], ["Al", 10.64, -4.27, 5.89], ["Al", 13.57, -4.25, 5.89], ["Al", 9.18, -3.53, 12.74], ["Al", 10.85, -0.91, 12.73], ["Al", 19.31, -0.84, 3.45], ["Al", 12.27, -1.77, 10.43], ["Al", 10.71, -4.2, 10.46], ["Al", 13.52, -4.27, 10.49], ["Al", 6.0, 1.39, -1.16], ["Al", 13.63, -5.82, 8.18], ["Al", 10.59, -5.84, 8.15], ["Al", 15.1, -6.62, 5.84], ["Al", 7.39, 0.61, -3.47], ["Al", 10.63, 0.77, -3.49], ["Al", 5.99, 1.76, 3.54], ["Al", 7.47, 4.4, 3.53], ["Al", 4.61, 4.47, 3.5], ["Al", 9.11, 3.69, 1.17], ["Al", 7.37, 0.71, 1.15], ["Al", 10.73, 1.07, 1.17], ["Al", 6.03, 1.81, 8.04], ["Al", 7.64, 4.27, 8.01], ["Al", 16.56, 4.39, -1.27], ["Al", 9.1, 3.55, 5.81], ["Al", 7.36, 1.04, 5.8], ["Al", 10.85, 1.06, 5.84], ["Al", 17.91, 1.63, 3.5], ["Al", 19.88, 4.38, 3.5], ["Al", 16.26, 4.19, 3.48], ["Al", 9.33, 3.54, 10.45], ["Al", 7.27, 0.8, 10.47], ["Al", 10.89, 0.92, 10.46], ["Al", 15.07, 6.96, -1.09], ["Al", 22.56, -0.9, 8.22], ["Al", 19.47, -0.86, 8.24], ["Al", 12.05, -1.81, 15.02], ["Al", 4.59, 6.06, 5.72], ["Al", 7.56, 5.93, 5.75], ["Al", 15.19, -3.52, 3.44], ["Al", 16.58, -0.72, 3.46], ["Al", 13.58, -0.49, 3.47], ["Al", 18.01, -1.68, 1.25], ["Al", 16.6, -4.27, 1.22], ["Al", 7.57, -4.19, 10.56], ["Al", 14.93, -3.39, 8.24], ["Al", 16.51, -0.76, 8.19], ["Al", 13.65, -0.74, 8.21], ["Al", 18.0, -1.74, 5.64], ["Al", 16.55, -4.28, 5.68], ["Al", 19.66, -4.27, 5.68], ["Al", 12.02, 1.79, -1.11], ["Al", 13.59, 4.43, -1.11], ["Al", 10.55, 4.42, -1.05], ["Al", 15.22, 3.71, -3.58], ["Al", 13.33, 0.79, -3.53], ["Al", 4.66, 0.99, 5.75], ["Al", 12.14, 1.89, 3.51], ["Al", 13.49, 4.28, 3.44], ["Al", 10.61, 4.31, 3.45], ["Al", 14.96, 3.54, 1.17], ["Al", 13.48, 1.09, 1.2], ["Al", 16.47, 0.97, 1.26], ["Al", 12.25, 1.8, 8.2], ["Al", 13.5, 4.25, 8.19], ["Al", 10.72, 4.26, 8.09], ["Al", 14.86, 3.39, 5.81], ["Al", 13.58, 0.98, 5.86], ["Al", 16.39, 0.96, 5.82], ["Al", 12.16, 1.68, 12.74], ["Al", 7.6, -6.06, 3.47], ["Al", 10.65, 4.31, 12.72], ["Al", 14.93, 3.42, 10.45], ["Al", 13.66, 0.8, 10.48], ["Al", 16.51, 0.8, 10.42], ["Al", 5.92, -8.94, 8.18], ["Al", 7.82, -5.84, 8.19], ["Al", 16.42, -5.94, -1.12], ["Al", 9.16, -6.69, 5.89], ["Al", 13.41, 0.67, 15.13], ["Al", 10.69, -9.77, 5.88], ["Al", 8.89, 6.9, 3.42], ["Al", 16.53, -0.92, 12.69], ["Al", 13.58, -0.94, 12.72], ["Al", 17.96, -1.62, 10.44], ["Al", 10.35, 6.13, 1.14], ["Al", 13.58, 5.98, 1.15], ["Al", 9.29, 6.7, 8.15], ["Al", 4.67, -1.01, -1.11], ["Al", 7.31, 9.55, 8.14], ["Al", 12.05, 8.57, 5.94], ["Al", 10.53, 5.9, 5.85], ["Al", 13.41, 5.83, 5.89], ["Al", 3.08, -3.67, 3.51], ["Al", 4.65, -0.75, 3.48], ["Al", 13.32, -0.85, -5.81], ["Al", 6.03, -1.8, 1.12], ["Al", 10.69, 5.94, 10.42], ["Al", 7.44, -4.48, 1.17], ["Al", 17.86, 1.63, 8.17], ["Al", 13.69, -5.95, -1.15], ["Al", 16.29, 4.18, 8.16], ["Al", 21.14, 3.63, 5.81], ["Al", 19.27, 0.78, 5.8], ["Al", 10.72, 0.73, 15.1], ["Al", 12.02, -8.97, 3.48], ["Al", 13.75, -5.87, 3.5], ["Al", 10.43, -5.97, 3.54], ["Al", 15.11, -6.74, 1.18], ["Al", 19.46, 0.72, 10.45], ["Al", 16.49, -9.7, 1.18], ["Al", 14.98, 6.85, 3.37], ["Al", 10.48, -0.91, -5.87], ["Al", 13.55, 9.46, 3.36], ["Al", 17.89, 8.75, 1.19], ["Al", 16.33, 6.03, 1.16], ["Al", 7.89, 5.87, 10.46], ["Al", 8.74, -3.7, -1.11], ["Al", 10.65, -0.69, -1.14], ["Al", 7.39, -1.0, -1.12], ["Al", 12.0, -1.6, -3.49], ["Al", 16.24, 5.84, 5.82], ["Al", 13.69, -4.4, -3.45], ["Y", 15.07, -1.67, -3.48], ["Y", 6.06, -3.38, 8.05], ["Y", 18.15, -6.93, 1.12], ["Y", 2.92, 1.75, 3.4], ["Y", 9.12, -1.72, 1.24], ["Y", 12.06, -3.33, 3.39], ["Y", 9.11, -1.57, 5.8], ["Y", 9.06, -1.56, 10.43], ["Y", 12.13, -7.04, 5.82], ["Y", 8.96, 1.79, -1.19], ["Y", 6.05, 3.38, 1.08], ["Y", 9.01, 1.76, 3.43], ["Y", 9.09, 1.65, 8.2], ["Y", 18.14, 3.55, 1.2], ["Y", 9.05, 1.63, 12.79], ["Y", 21.03, -1.63, 5.78], ["Y", 6.13, 6.85, 8.21], ["Y", 15.01, -1.65, 1.07], ["Y", 15.06, -1.71, 5.77], ["Y", 18.05, -3.44, 8.06], ["Y", 12.08, 3.51, -3.54], ["Y", 15.02, 1.81, -1.26], ["Y", 15.14, 1.74, 12.95], ["Y", 6.12, -6.95, 5.94], ["Y", 8.99, -8.68, 8.18], ["Y", 11.99, 6.93, 3.51], ["Y", 9.05, 8.6, 5.87], ["Y", 2.95, -1.79, 1.19], ["Y", 6.07, -3.42, 3.65], ["Y", 18.09, 3.51, 5.81], ["Y", 21.0, 1.75, 8.09], ["Y", 12.07, -6.91, 1.22], ["Y", 14.97, -8.62, 3.55], ["Y", 18.06, 6.8, 3.5], ["Y", 9.03, -1.87, -3.45], ["Y", 11.92, -3.47, -1.13]]}, "notes_on_the_results": {"doubts": ["A cell changed its shape by 4%, which a film's surroundings might not allow."]}, "run_times": ["relaxations with the learned potential PET-MAD, and not DFT, 4 runs (180 to 192 atoms): 22 to 46 s each on 4 vCPUs (AMD EPYC, Intel Xeon).", "PBEsol relaxation, in VASP, 4 runs (180 to 192 atoms): 1,065 to 2,109 s each on 32 vCPUs (AMD EPYC).", "r²SCAN single point with optical matrix elements, in VASP, 6 runs (180 to 192 atoms): 1,001 to 2,540 s each on 32 vCPUs (AMD EPYC).", "PBEsol single point with optical matrix elements, in VASP, 6 runs (180 to 192 atoms): 712 to 1,611 s each on 32 vCPUs (AMD EPYC, Intel Xeon).", "LDA single point with optical matrix elements, in VASP, 6 runs (180 to 192 atoms): 909 to 1,427 s each on 32 vCPUs (AMD EPYC, Intel Xeon)."]}